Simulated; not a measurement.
{"property": "hyperfine couplings of a paramagnetic defect, as ESR and ENDOR would see them", "host": "β-Ga₂O₃", "formula": "Ga2O3", "defect": "Be on a site of Ga next to Ge on a site of Ga", "symbol": "Be_Ga–Ge_Ga", "charge": 1, "spin_S": "1/2", "lies_on": "site 1 of Ga's 2 kinds (4 O at a mean 1.84 Å in the crystal) and site 1 of Ga's 2 kinds (4 O at a mean 1.84 Å in the crystal)", "method": "Every coupling is calculated by DFT, and not measured, in the plane-wave PAW program VASP 6.6.1 (a patched build), with the tensors as in Szász, Hornos, Marsman and Gali (Phys. Rev. B 88, 075202). Each is under its method's name: the screened hybrid HSE06; DD-PBE0, an unscreened hybrid with a share of 1/ε∞ = 0.265 of exact exchange (with ε∞ from r²SCAN in our DFT code); the meta-GGA r²SCAN; or the GGA PBEsol. With less exact exchange a trapped carrier tends to spread further. The cell has 170 sites, on r²SCAN's lattice from our DFT code, with the Γ point alone, a cutoff of 405 eV and the PAW files Be_sv, Ga_d_GW, Ge_d_GW and O. The starting structure and the spin came from an earlier search over sites, shapes and spins, in r²SCAN and HSE06 in our DFT code. HSE06 relaxed it at that spin, aiming at forces under 0.05 eV/Å. Each method was then made self-consistent at that one structure and spin, from HSE06's orbitals. The contact term includes VASP's perturbative term for the core's polarisation at O, which VASP finds with a GGA's potential in every method. It leaves out the frozen core's polarisation at Ga and Ge. The calculation is scalar-relativistic, with no spin–orbit coupling, and so has no g shift and no orbital term. It has no vibrations either. Nuclear spins, moments and abundances are from EasySpin's table, after Stone (IAEA INDC(NDS)-0658 and 0650).", "lab_check": "For nuclei other than transition-metal guests' own, the method passed its check against 73 measured couplings of 45 centres: HSE06's median error in a coupling's size was 7%, with 65 within 30%. DD-PBE0's was 7%, r²SCAN's 10% and PBEsol's 19%. HSE06's median error in 16 measured quadrupole couplings' sizes was 8%, and 58 of 71 centres had the point group of their source's model. Signs weren't checked, and many of the measured values were read from abstracts or from others' tables. Another 8 measured centres have no finished calculation.", "known_error": "In tests in HSE06 on a few centres, the largest coupling of the atom with the most spin changed by up to 7% in a cell twice as large (5 centres, in SiC, AlN, Si₃N₄ and HfO₂), by up to 3% with a higher cutoff and finer grids (9 centres), and by under 1% when relaxed further (10). In the first two of those tests, weaker couplings changed by up to 11% and 6%. All of those were at the Γ point. For five more centres in smaller cells of InGaZnO₄, In₂O₃ and ZnO, three of them at a mean-value point, the higher cutoff and finer grids changed none by over 4%. In narrower gaps the spin reaches further, and the errors are larger: for Se⁺ in Si, in PBEsol, 512 sites on a mesh changed the nearest Si's coupling by about 20%, and a weaker one by over a factor of two. Each PAW file was tested on a few small radicals or free ions, against all-electron X2C in PySCF in the same functional, with the coupling's operator by our own code. Each isotope below has VASP's error in a for the worst test with s-like spin, and for the worst with pure p or d spin, whose a comes from polarisation alone, where there was such a test. Those errors are percentages of the all-electron HSE06 value, and a positive one lies on the side away from zero. With p or d spin, much of r²SCAN's and PBEsol's difference from HSE06 in a is this error in the core's treatment, so b and the atoms' spins compare the functionals more fairly. The field gradients weren't tested in that way. Quadrupole couplings of B, Zn, Ga, Ge and In may be somewhat off. Searching 61 defects again, with three times the random moves, found a lower state at 7 of their 183 stable charges (4%).", "definitions": "Couplings are for H = S·A·I, with the state's whole spin S, and include the sign of the isotope's magnetic moment. The isotropic part a is the contact term. The axial part b is half of the dipolar principal value of largest size, so an axial tensor has a + 2b along its axis and a − b across it. At g = 2, 28.0 MHz splits a line by 1 mT. Vzz is the electric field gradient's principal value of largest size, and η is |Vxx − Vyy|/|Vzz|. In the methods other than HSE06, b and Vzz are from the principal values whose axes lie nearest to HSE06's. An atom's spin is the net spin, in electrons, of all the space that is nearer to it than to any other atom, so a vacancy's is shared among its neighbours. The parts by angular momentum are those within its PAW sphere, which misses much of a diffuse orbital and can take in some of a neighbour's. Places are in Å from the defect's middle. They and the axes are in the Cartesian frame of the primitive cell below. A small v is a vacancy.", "notes": ["The quadrupole coupling of Be may be somewhat too large, through its PAW file.", "In r²SCAN the a of Be is a little rough. "], "structure_in_HSE06": {"in_words": "One Be lies on a 4-fold site of Ga, with 4 O at 1.60 to 1.90 Å. One Ge lies on a 4-fold site of Ga, with 4 O at 1.76 to 1.78 Å. Those two atoms are 2.94 Å apart.", "atoms_as_element_x_y_z_spin": ["Be 0.01 1.46 0.13 -0.01", "Ge -0.01 -1.46 -0.13 0.00", "O 0.90 2.80 0.17 0.03", "O -1.28 1.45 1.14 0.00", "O 0.87 0.03 0.15 0.01", "O -0.45 -1.55 -1.84 0.00", "O -1.31 -1.55 1.08 0.00", "O 0.90 -2.97 0.14 0.00", "O -0.39 1.46 -1.72 0.92"]}, "spin_on_all_atoms_by_element": {"HSE06": {"Be": -0.01, "Ga": -0.02, "Ge": 0.0, "O": 1.02}, "DD-PBE0": {"Be": -0.01, "Ga": -0.01, "Ge": 0.0, "O": 1.02}, "r²SCAN": {"Be": -0.01, "Ga": -0.02, "Ge": 0.0, "O": 1.03}, "PBEsol": {"Be": -0.01, "Ga": -0.01, "Ge": 0.0, "O": 1.02}}, "isotopes": {"⁹Be": {"I": "3/2", "γ/2π_MHz/T": -5.983, "Q_barn": 0.0529, "natural_abundance_percent": 100.0, "tests_on_radicals": {"with s-like spin": {"all_electron_a_in_HSE06_MHz": -180, "VASP's_error_percent": {"HSE06": 0, "r²SCAN": -8, "PBEsol": 1}}, "VASP's_error_in_b_in_HSE06_percent": -4}}, "⁷³Ge": {"I": "9/2", "γ/2π_MHz/T": -1.49, "Q_barn": -0.19, "natural_abundance_percent": 7.73, "tests_on_radicals": {"with s-like spin": {"all_electron_a_in_HSE06_MHz": -209, "VASP's_error_percent": {"HSE06": -3, "r²SCAN": -4, "PBEsol": 0}}, "with pure p spin": {"all_electron_a_in_HSE06_MHz": -60.2, "VASP's_error_percent": {"HSE06": -12, "r²SCAN": -18, "PBEsol": 1}}, "VASP's_error_in_b_in_HSE06_percent": -1}}, "¹⁷O": {"I": "5/2", "γ/2π_MHz/T": -5.774, "Q_barn": -0.0256, "natural_abundance_percent": 0.038, "tests_on_radicals": {"with s-like spin": {"all_electron_a_in_HSE06_MHz": -275, "VASP's_error_percent": {"HSE06": 3, "r²SCAN": 15, "PBEsol": 6}}, "with pure p spin": {"all_electron_a_in_HSE06_MHz": -58.8, "VASP's_error_percent": {"HSE06": 5, "r²SCAN": 69, "PBEsol": 19}}, "VASP's_error_in_b_in_HSE06_percent": 2}}, "⁶⁹Ga": {"I": "3/2", "γ/2π_MHz/T": 10.248, "Q_barn": 0.171, "natural_abundance_percent": 60.108, "tests_on_radicals": {"with s-like spin": {"all_electron_a_in_HSE06_MHz": 1783, "VASP's_error_percent": {"HSE06": -1, "r²SCAN": -3, "PBEsol": 0}}, "with pure p spin": {"all_electron_a_in_HSE06_MHz": -310, "VASP's_error_percent": {"HSE06": 22, "r²SCAN": 31, "PBEsol": 5}}, "VASP's_error_in_b_in_HSE06_percent": -2}}}, "about_the_shells": "No symmetry was imposed on the runs. The approximate point group has those of the crystal's operations that keep the nearby atoms within 0.07 Å (0.2 Å in a flexible network, if its bonds match), and the main spins and their couplings within 15%, in HSE06 or on a mesh if one was run. Spins and tensors are averaged over it, since the supercell and its k-point often have less symmetry than the defect. Where they split like nuclei by more than that, the group found is too low. A shell is the nuclei of one element that lie about as far from the defect's middle and whose principal values match within about 5% of the largest, by symmetry or by chance. Its values are their mean, and its place, neighbours and axis are those of one of them. Only the defect's own atoms, those with the most spin and the most strongly coupled are given, and none that lies nearly as close to the defect's image in the next cell. The values are for one frozen structure, whose spin can be gathered on fewer atoms than ESR finds. A real centre that hops or tunnels between like distortions shows their average, and one on another of the host's sites may differ.", "approximate_point_group": "C1", "shells": [{"nucleus": "⁹Be", "count": 1, "role": "the defect's own", "place_Å": "0.01 1.46 0.13", "from_the_nearest_atom_with_the_most_spin_Å": 1.9, "neighbours": "4 O at 1.60 to 1.90 Å", "spin_on_each_atom": {"HSE06": -0.006, "DD-PBE0": -0.006, "r²SCAN": -0.008, "PBEsol": -0.006}, "spin_in_its_sphere_in_HSE06": {"s": -0.002, "p": -0.005}, "isotropic_a_MHz": {"HSE06": 2.51, "DD-PBE0": 2.47, "r²SCAN": 2.95, "PBEsol": 2.33}, "axial_b_MHz": {"HSE06": -1.14, "DD-PBE0": -1.15, "r²SCAN": -1.0, "PBEsol": -0.74}, "principal_values_in_HSE06_MHz": [3.72, 3.57, 0.22], "axis_of_b_in_HSE06": "0.15 0.01 0.99", "quadrupole_coupling_eQVzz/h_MHz": {"HSE06": 1.11, "DD-PBE0": 1.11, "r²SCAN": 1.01, "PBEsol": 0.92}, "η_in_HSE06": 0.45}, {"nucleus": "⁷³Ge", "count": 1, "role": "the defect's own", "place_Å": "-0.01 -1.46 -0.13", "from_the_nearest_atom_with_the_most_spin_Å": 3.35, "neighbours": "4 O at 1.76 to 1.78 Å", "spin_on_each_atom": {"HSE06": 0.0, "DD-PBE0": 0.0, "r²SCAN": 0.0, "PBEsol": 0.0}, "isotropic_a_MHz": {"HSE06": 0.26, "DD-PBE0": 0.25, "r²SCAN": 0.45, "PBEsol": 0.48}, "axial_b_MHz": {"HSE06": -0.06, "DD-PBE0": -0.06, "r²SCAN": -0.06, "PBEsol": -0.04}, "principal_values_in_HSE06_MHz": [0.33, 0.32, 0.14], "axis_of_b_in_HSE06": "-0.17 0.85 -0.50", "quadrupole_coupling_eQVzz/h_MHz": {"HSE06": -27.7, "DD-PBE0": -27.8, "r²SCAN": -26.6, "PBEsol": -26.5}, "η_in_HSE06": 0.25}, {"nucleus": "¹⁷O", "count": 1, "role": "the one with the most spin in HSE06", "place_Å": "-0.39 1.46 -1.72", "neighbours": "1 Be at 1.90 Å and 2 Ga at 2.09 to 2.12 Å", "spin_on_each_atom": {"HSE06": 0.916, "DD-PBE0": 0.923, "r²SCAN": 0.84, "PBEsol": 0.662}, "spin_in_its_sphere_in_HSE06": {"s": 0.013, "p": 0.724}, "isotropic_a_MHz": {"HSE06": -52.9, "DD-PBE0": -54.3, "r²SCAN": -103, "PBEsol": -26.7}, "core's_part_of_a_in_HSE06_MHz": 115, "axial_b_MHz": {"HSE06": -133, "DD-PBE0": -134, "r²SCAN": -124, "PBEsol": -95.8}, "principal_values_in_HSE06_MHz": [-320, 81.1, 80.1], "axis_of_b_in_HSE06": "1.00 0.04 0.05", "quadrupole_coupling_eQVzz/h_MHz": {"HSE06": -14.2, "DD-PBE0": -14.3, "r²SCAN": -12.6, "PBEsol": -8.47}, "η_in_HSE06": 0.09}, {"nucleus": "⁶⁹Ga", "count": 1, "place_Å": "-0.11 -0.08 -3.11", "from_the_nearest_atom_with_the_most_spin_Å": 2.09, "neighbours": "6 O at 1.91 to 2.09 Å", "spin_on_each_atom": {"HSE06": -0.007, "DD-PBE0": -0.007, "r²SCAN": -0.007, "PBEsol": -0.006}, "spin_in_its_sphere_in_HSE06": {"s": -0.003, "p": -0.006, "d": -0.001}, "isotropic_a_MHz": {"HSE06": -51.6, "DD-PBE0": -51.0, "r²SCAN": -53.1, "PBEsol": -56.2}, "axial_b_MHz": {"HSE06": -0.91, "DD-PBE0": -0.91, "r²SCAN": -1.17, "PBEsol": -0.89}, "principal_values_in_HSE06_MHz": [-53.4, -50.9, -50.4], "axis_of_b_in_HSE06": "-0.21 0.61 0.76", "quadrupole_coupling_eQVzz/h_MHz": {"HSE06": -19.3, "DD-PBE0": -19.5, "r²SCAN": -18.0, "PBEsol": -16.4}, "η_in_HSE06": 0.8}, {"nucleus": "⁶⁹Ga", "count": 1, "place_Å": "-0.12 3.04 -3.10", "from_the_nearest_atom_with_the_most_spin_Å": 2.12, "neighbours": "6 O at 1.91 to 2.12 Å", "spin_on_each_atom": {"HSE06": -0.006, "DD-PBE0": -0.006, "r²SCAN": -0.007, "PBEsol": -0.006}, "spin_in_its_sphere_in_HSE06": {"s": -0.003, "p": -0.005, "d": -0.001}, "isotropic_a_MHz": {"HSE06": -43.4, "DD-PBE0": -42.9, "r²SCAN": -44.3, "PBEsol": -47.5}, "axial_b_MHz": {"HSE06": -0.72, "DD-PBE0": -0.72, "r²SCAN": -1.03, "PBEsol": -0.87}, "principal_values_in_HSE06_MHz": [-44.8, -42.9, -42.5], "axis_of_b_in_HSE06": "0.21 0.71 -0.67", "quadrupole_coupling_eQVzz/h_MHz": {"HSE06": 23.6, "DD-PBE0": 23.9, "r²SCAN": 21.7, "PBEsol": 18.9}, "η_in_HSE06": 0.19}, {"nucleus": "¹⁷O", "count": 1, "place_Å": "0.90 2.80 0.17", "from_the_nearest_atom_with_the_most_spin_Å": 2.65, "neighbours": "1 Be at 1.60 Å and 2 Ga at 1.84 to 1.95 Å", "spin_on_each_atom": {"HSE06": 0.029, "DD-PBE0": 0.026, "r²SCAN": 0.057, "PBEsol": 0.104}, "spin_in_its_sphere_in_HSE06": {"s": 0.001, "p": 0.026}, "isotropic_a_MHz": {"HSE06": -4.48, "DD-PBE0": -4.48, "r²SCAN": -8.18, "PBEsol": -6.0}, "core's_part_of_a_in_HSE06_MHz": 4.27, "axial_b_MHz": {"HSE06": -5.37, "DD-PBE0": -5.01, "r²SCAN": -9.75, "PBEsol": -16.2}, "principal_values_in_HSE06_MHz": [-15.2, 0.98, 0.8], "axis_of_b_in_HSE06": "0.13 0.42 0.90", "quadrupole_coupling_eQVzz/h_MHz": {"HSE06": 5.62, "DD-PBE0": 5.64, "r²SCAN": 4.97, "PBEsol": 4.15}, "η_in_HSE06": 0.37}, {"nucleus": "⁶⁹Ga", "count": 1, "place_Å": "0.00 4.37 -0.12", "from_the_nearest_atom_with_the_most_spin_Å": 3.35, "neighbours": "4 O at 1.84 to 1.87 Å", "spin_on_each_atom": {"HSE06": 0.0, "DD-PBE0": 0.0, "r²SCAN": 0.0, "PBEsol": 0.0}, "isotropic_a_MHz": {"HSE06": -3.88, "DD-PBE0": -3.67, "r²SCAN": -9.02, "PBEsol": -13.8}, "axial_b_MHz": {"HSE06": 0.4, "DD-PBE0": 0.41, "r²SCAN": 0.37, "PBEsol": 0.3}, "principal_values_in_HSE06_MHz": [-4.41, -4.15, -3.07], "axis_of_b_in_HSE06": "0.16 0.82 0.55", "quadrupole_coupling_eQVzz/h_MHz": {"HSE06": 22.0, "DD-PBE0": 22.1, "r²SCAN": 21.4, "PBEsol": 21.1}, "η_in_HSE06": 0.2}, {"nucleus": "⁶⁹Ga", "count": 1, "place_Å": "2.81 2.94 0.50", "from_the_nearest_atom_with_the_most_spin_Å": 4.17, "neighbours": "6 O at 1.94 to 2.09 Å", "spin_on_each_atom": {"HSE06": 0.0, "DD-PBE0": 0.0, "r²SCAN": 0.0, "PBEsol": 0.0}, "isotropic_a_MHz": {"HSE06": -4.04, "DD-PBE0": -3.85, "r²SCAN": -7.73, "PBEsol": -10.6}, "axial_b_MHz": {"HSE06": 0.23, "DD-PBE0": 0.22, "r²SCAN": 0.19, "PBEsol": 0.23}, "principal_values_in_HSE06_MHz": [-4.36, -4.16, -3.58], "axis_of_b_in_HSE06": "0.80 0.32 0.51", "quadrupole_coupling_eQVzz/h_MHz": {"HSE06": 9.44, "DD-PBE0": 9.5, "r²SCAN": 8.95, "PBEsol": 8.78}, "η_in_HSE06": 0.62}], "agreement_between_methods": {"about": "Each is against HSE06. The overlap is 1 − Σ|s − s′|/Σ(|s| + |s′|) over all atoms, and is 1 where their spins are the same. The counts and the mean are over the shells above that have a principal value of 5 MHz or more in HSE06, and the mean is of the changes' sizes, in the principal value whose axis lies nearest to that of HSE06's largest. DD-PBE0 has nearly HSE06's share of exact exchange in this host, so their agreement is little test.", "DD-PBE0": {"overlap_of_the_atoms'_spins": 0.99, "shells_with_the_same_sign_of_a": "4 of 4", "same_strongest_shell": true, "mean_change_in_the_largest_principal_value_percent": 2}, "r²SCAN": {"overlap_of_the_atoms'_spins": 0.92, "shells_with_the_same_sign_of_a": "4 of 4", "same_strongest_shell": true, "mean_change_in_the_largest_principal_value_percent": 25}, "PBEsol": {"overlap_of_the_atoms'_spins": 0.76, "shells_with_the_same_sign_of_a": "4 of 4", "same_strongest_shell": true, "mean_change_in_the_largest_principal_value_percent": 51}}, "host_crystal": {"space_group": "C2/m", "primitive_cell_Å": ["0.0000 3.0398 0.0000", "-1.3888 0.0000 5.6410", "6.1283 -1.5199 0.0022"], "supercell_matrix": [[-2, -2, -1], [-4, 1, 0], [1, -1, -2]], "nearest_image_Å": 12.6}, "run_times": ["a rough start in PBEsol or PBEsol+U, an HSE06 relaxation, and the couplings in HSE06 and then in the three other methods, in VASP (170 atoms): 15,219 s on 32 vCPUs (AMD EPYC)."]}